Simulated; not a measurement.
{"material": "amorphous Be₂Ta₂O₇ on GaN", "family": "amorphous insulators on GaN and silicon carbide", "design": {"channel": "GaN", "host": "Ta", "guest": "Be", "share": 0.5, "nitrogen": 0}, "what": "one periodic stack of amorphous Be₂Ta₂O₇ and GaN(0001), with two interfaces", "formula": "Be22Ga120Ta22H18N120O86", "method": "Quenched from the melt with the learned potential PET-MAD, and partly relaxed in r²SCAN with the channel's inner planes held. The barriers use this stack's line-up, HSE06 edges for the channel, and dielectric-dependent PBE0 edges for the vibrating glass. The channel is two mirrored halves, whose backs are capped with hydrogen and face each other across a gap.", "check_against_measurements": {"summary": "Barriers for holes were compared with 18 photoemission values from three groups, mostly of simple oxides on GaN. A change of insulator within one group's values was 0.63 eV off, against 1.03 eV for predicting no change, but among the metal oxides alone it was hardly better than predicting no change. Barriers for electrons failed the same check (1.6 eV off, no better than no change), and oxynitrides, the interface's own dipole and the other properties are unchecked.", "properties": {"barrier for holes": {"bar": "missed, with an error in a change of 0.63 eV, where 0.5 was allowed and predicting no change gives 1.03", "least_change_taken_as_resolved": "0.65 eV"}}, "failed": {"barrier for electrons": "an error in a change of 1.63 eV, against a bar of 0.50 and 1.60 for predicting no change"}}, "known_limit": "Against 12 measured cases on GaN and SiC, ten of this method's conduction edges were within about 0.8 eV, as often high as low. MgO's was about 3 eV too low, and that of an oxide of Al and Ti 1.5 eV too high. So a change in the barrier for electrons between insulators was no better than predicting none.", "caveats": ["By our own rule, a cell is partly crystallised if its cations' strongest Bragg peak is over half a perfect crystal's. Glassy ones have 0.15 to 0.4 of it, and some lie between.", "The hybrid's gaps of these glasses can miss those of real films by about 2 eV either way. Silica's is 9.9 eV against a measured 8.9 (Afanas'ev and Stesmans, 2000), and MgO's barriers on GaN are 2.3 eV for holes and 0.1 for electrons, against a measured 1.2 and 2.8 (Supardan and colleagues, 2019)."], "against_photoemission": "This very pair wasn't compared. In the check's Ta₂O₅ on GaN, the insulator's conduction edge over the channel's valence edge is 0.78 eV above one group's measured value, and the barrier for holes is 0.44 eV above one group's measured value. This design may miss by another amount.", "quench_ps": 14.7, "partly_crystallised": false, "strongest_bragg_peak_of_the_cations": 0.131, "barriers_ev": {"electrons": 1.758, "holes": 1.288}, "r2scan_gap_at_one_k_point_ev": 2.135, "largest_force_left_ev_angstrom": 0.066, "structure_from_learned_potential": {"lattice_angstrom": [[9.567, 5.524, 0.0], [-9.567, 5.524, 0.0], [0.0, 0.0, 45.857]], "sites_fractional": [["Ga", 0.0044, 0.5036, 0.6096], ["Ga", 0.172, 0.8314, 0.6116], ["Ga", 0.0049, 0.9974, 0.6119], ["Ga", 0.1718, 0.3347, 0.6136], ["Ga", 0.3321, 0.6615, 0.6133], ["Ga", 0.3436, 0.166, 0.611], ["Ga", 0.5013, 0.5025, 0.6093], ["Ga", 0.6695, 0.8322, 0.6104], ["Ga", 0.5051, 0.0, 0.6127], ["Ga", 0.6694, 0.3357, 0.6138], ["Ga", 0.8345, 0.666, 0.6106], ["Ga", 0.836, 0.1699, 0.6106], ["N", 0.1719, 0.6674, 0.5967], ["N", 0.337, 0.9959, 0.5972], ["N", 0.1731, 0.1673, 0.5995], ["N", 0.3326, 0.4988, 0.5972], ["N", 0.4999, 0.8298, 0.5988], ["N", 0.506, 0.3375, 0.5976], ["N", 0.67, 0.6687, 0.5962], ["N", 0.8387, 0.0015, 0.5982], ["N", 0.6676, 0.1687, 0.5981], ["N", 0.8347, 0.5003, 0.5971], ["N", 0.0039, 0.8309, 0.5977], ["N", 0.0049, 0.3338, 0.5982], ["Ga", 0.1679, 0.6673, 0.5549], ["Ga", 0.3337, 0.9988, 0.5551], ["Ga", 0.1679, 0.1673, 0.556], ["Ga", 0.3326, 0.5002, 0.5552], ["Ga", 0.499, 0.8325, 0.5558], ["Ga", 0.5015, 0.334, 0.5552], ["Ga", 0.6673, 0.6671, 0.5544], ["Ga", 0.8343, 0.0001, 0.5553], ["Ga", 0.6661, 0.1672, 0.5556], ["Ga", 0.8328, 0.4997, 0.5551], ["Ga", 0.0007, 0.8327, 0.5553], ["Ga", 0.0012, 0.3334, 0.5554], ["N", 0.0, 0.5, 0.5413], ["N", 0.1667, 0.8333, 0.5413], ["N", 0.0, 0.0, 0.5413], ["N", 0.1667, 0.3333, 0.5413], ["N", 0.3333, 0.6667, 0.5413], ["N", 0.3333, 0.1667, 0.5413], ["N", 0.5, 0.5, 0.5413], ["N", 0.6667, 0.8333, 0.5413], ["N", 0.5, 0.0, 0.5413], ["N", 0.6667, 0.3333, 0.5413], ["N", 0.8333, 0.6667, 0.5413], ["N", 0.8333, 0.1667, 0.5413], ["Ga", 0.0, 0.5, 0.4986], ["Ga", 0.1667, 0.8333, 0.4986], ["Ga", 0.0, 0.0, 0.4986], ["Ga", 0.1667, 0.3333, 0.4986], ["Ga", 0.3333, 0.6667, 0.4986], ["Ga", 0.3333, 0.1667, 0.4986], ["Ga", 0.5, 0.5, 0.4986], ["Ga", 0.6667, 0.8333, 0.4986], ["Ga", 0.5, 0.0, 0.4986], ["Ga", 0.6667, 0.3333, 0.4986], ["Ga", 0.8333, 0.6667, 0.4986], ["Ga", 0.8333, 0.1667, 0.4986], ["N", 0.1667, 0.6667, 0.4846], ["N", 0.3333, 1.0, 0.4846], ["N", 0.1667, 0.1667, 0.4846], ["N", 0.3333, 0.5, 0.4846], ["N", 0.5, 0.8333, 0.4846], ["N", 0.5, 0.3333, 0.4846], ["N", 0.6667, 0.6667, 0.4846], ["N", 0.8333, 1.0, 0.4846], ["N", 0.6667, 0.1667, 0.4846], ["N", 0.8333, 0.5, 0.4846], ["N", 0.0, 0.8333, 0.4846], ["N", 1.0, 0.3333, 0.4846], ["Ga", 0.1667, 0.6667, 0.4419], ["Ga", 0.3333, 1.0, 0.4419], ["Ga", 0.1667, 0.1667, 0.4419], ["Ga", 0.3333, 0.5, 0.4419], ["Ga", 0.5, 0.8333, 0.4419], ["Ga", 0.5, 0.3333, 0.4419], ["Ga", 0.6667, 0.6667, 0.4419], ["Ga", 0.8333, 1.0, 0.4419], ["Ga", 0.6667, 0.1667, 0.4419], ["Ga", 0.8333, 0.5, 0.4419], ["Ga", 0.0, 0.8333, 0.4419], ["Ga", 1.0, 0.3333, 0.4419], ["N", 0.0, 0.5, 0.428], ["N", 0.1667, 0.8333, 0.428], ["N", 0.0, 0.0, 0.428], ["N", 0.1667, 0.3333, 0.428], ["N", 0.3333, 0.6667, 0.428], ["N", 0.3333, 0.1667, 0.428], ["N", 0.5, 0.5, 0.428], ["N", 0.6667, 0.8333, 0.428], ["N", 0.5, 0.0, 0.428], ["N", 0.6667, 0.3333, 0.428], ["N", 0.8333, 0.6667, 0.428], ["N", 0.8333, 0.1667, 0.428], ["Ga", 0.0, 0.5, 0.3853], ["Ga", 0.1667, 0.8333, 0.3853], ["Ga", 0.0, 0.0, 0.3853], ["Ga", 0.1667, 0.3333, 0.3853], ["Ga", 0.3333, 0.6667, 0.3853], ["Ga", 0.3333, 0.1667, 0.3853], ["Ga", 0.5, 0.5, 0.3853], ["Ga", 0.6667, 0.8333, 0.3853], ["Ga", 0.5, 0.0, 0.3853], ["Ga", 0.6667, 0.3333, 0.3853], ["Ga", 0.8333, 0.6667, 0.3853], ["Ga", 0.8333, 0.1667, 0.3853], ["N", 0.1667, 0.6667, 0.3713], ["N", 0.3333, 1.0, 0.3713], ["N", 0.1667, 0.1667, 0.3713], ["N", 0.3333, 0.5, 0.3713], ["N", 0.5, 0.8333, 0.3713], ["N", 0.5, 0.3333, 0.3713], ["N", 0.6667, 0.6667, 0.3713], ["N", 0.8333, 1.0, 0.3713], ["N", 0.6667, 0.1667, 0.3713], ["N", 0.8333, 0.5, 0.3713], ["N", 0.0, 0.8333, 0.3713], ["N", 1.0, 0.3333, 0.3713], ["H", 0.3333, 1.0, 0.3491], ["H", 0.1667, 0.1667, 0.3491], ["H", 0.3333, 0.5, 0.3491], ["H", 0.5, 0.8333, 0.3491], ["H", 0.6667, 0.6667, 0.3491], ["H", 0.6667, 0.1667, 0.3491], ["H", 0.8333, 0.5, 0.3491], ["H", 0.0, 0.8333, 0.3491], ["H", 1.0, 0.3333, 0.3491], ["Ga", 0.0007, 0.5036, 0.0034], ["Ga", 0.1646, 0.8299, 0.9986], ["Ga", 0.0042, 0.0039, 0.999], ["Ga", 0.1642, 0.338, 0.0008], ["Ga", 0.337, 0.6649, 0.0018], ["Ga", 0.3321, 0.1688, 0.0074], ["Ga", 0.4968, 0.5006, 0.0013], ["Ga", 0.6683, 0.8411, 0.9996], ["Ga", 0.4958, 0.9949, 0.9998], ["Ga", 0.6655, 0.333, 0.0009], ["Ga", 0.8302, 0.6656, 0.9997], ["Ga", 0.8337, 0.1767, 0.9977], ["N", 0.1717, 0.6699, 0.0148], ["N", 0.3294, 0.9991, 0.0133], ["N", 0.1669, 0.1716, 0.0148], ["N", 0.3322, 0.4982, 0.0156], ["N", 0.5006, 0.834, 0.0154], ["N", 0.5004, 0.3346, 0.0153], ["N", 0.6656, 0.6709, 0.0133], ["N", 0.8383, 0.0088, 0.012], ["N", 0.6618, 0.1632, 0.0132], ["N", 0.8304, 0.5004, 0.0148], ["N", 0.9991, 0.8331, 0.0128], ["N", 0.9967, 0.3342, 0.0156], ["Ga", 0.168, 0.6673, 0.057], ["Ga", 0.3329, 0.9979, 0.057], ["Ga", 0.165, 0.1674, 0.0575], ["Ga", 0.3329, 0.4996, 0.0573], ["Ga", 0.5005, 0.8332, 0.0571], ["Ga", 0.5017, 0.335, 0.0579], ["Ga", 0.667, 0.668, 0.0562], ["Ga", 0.8342, 0.0019, 0.0555], ["Ga", 0.6667, 0.1658, 0.0561], ["Ga", 0.833, 0.5003, 0.057], ["Ga", 0.9999, 0.8332, 0.0559], ["Ga", 0.999, 0.3326, 0.0572], ["N", 0.0, 0.5, 0.0706], ["N", 0.1667, 0.8333, 0.0706], ["N", 0.0, 0.0, 0.0706], ["N", 0.1667, 0.3333, 0.0706], ["N", 0.3333, 0.6667, 0.0706], ["N", 0.3333, 0.1667, 0.0706], ["N", 0.5, 0.5, 0.0706], ["N", 0.6667, 0.8333, 0.0706], ["N", 0.5, 0.0, 0.0706], ["N", 0.6667, 0.3333, 0.0706], ["N", 0.8333, 0.6667, 0.0706], ["N", 0.8333, 0.1667, 0.0706], ["Ga", 0.0, 0.5, 0.1133], ["Ga", 0.1667, 0.8333, 0.1133], ["Ga", 0.0, 0.0, 0.1133], ["Ga", 0.1667, 0.3333, 0.1133], ["Ga", 0.3333, 0.6667, 0.1133], ["Ga", 0.3333, 0.1667, 0.1133], ["Ga", 0.5, 0.5, 0.1133], ["Ga", 0.6667, 0.8333, 0.1133], ["Ga", 0.5, 0.0, 0.1133], ["Ga", 0.6667, 0.3333, 0.1133], ["Ga", 0.8333, 0.6667, 0.1133], ["Ga", 0.8333, 0.1667, 0.1133], ["N", 0.1667, 0.6667, 0.1272], ["N", 0.3333, 1.0, 0.1272], ["N", 0.1667, 0.1667, 0.1272], ["N", 0.3333, 0.5, 0.1272], ["N", 0.5, 0.8333, 0.1272], ["N", 0.5, 0.3333, 0.1272], ["N", 0.6667, 0.6667, 0.1272], ["N", 0.8333, 1.0, 0.1272], ["N", 0.6667, 0.1667, 0.1272], ["N", 0.8333, 0.5, 0.1272], ["N", 0.0, 0.8333, 0.1272], ["N", 1.0, 0.3333, 0.1272], ["Ga", 0.1667, 0.6667, 0.1699], ["Ga", 0.3333, 1.0, 0.1699], ["Ga", 0.1667, 0.1667, 0.1699], ["Ga", 0.3333, 0.5, 0.1699], ["Ga", 0.5, 0.8333, 0.1699], ["Ga", 0.5, 0.3333, 0.1699], ["Ga", 0.6667, 0.6667, 0.1699], ["Ga", 0.8333, 1.0, 0.1699], ["Ga", 0.6667, 0.1667, 0.1699], ["Ga", 0.8333, 0.5, 0.1699], ["Ga", 0.0, 0.8333, 0.1699], ["Ga", 1.0, 0.3333, 0.1699], ["N", 0.0, 0.5, 0.1839], ["N", 0.1667, 0.8333, 0.1839], ["N", 0.0, 0.0, 0.1839], ["N", 0.1667, 0.3333, 0.1839], ["N", 0.3333, 0.6667, 0.1839], ["N", 0.3333, 0.1667, 0.1839], ["N", 0.5, 0.5, 0.1839], ["N", 0.6667, 0.8333, 0.1839], ["N", 0.5, 0.0, 0.1839], ["N", 0.6667, 0.3333, 0.1839], ["N", 0.8333, 0.6667, 0.1839], ["N", 0.8333, 0.1667, 0.1839], ["Ga", 0.0, 0.5, 0.2265], ["Ga", 0.1667, 0.8333, 0.2265], ["Ga", 0.0, 0.0, 0.2265], ["Ga", 0.1667, 0.3333, 0.2265], ["Ga", 0.3333, 0.6667, 0.2265], ["Ga", 0.3333, 0.1667, 0.2265], ["Ga", 0.5, 0.5, 0.2265], ["Ga", 0.6667, 0.8333, 0.2265], ["Ga", 0.5, 0.0, 0.2265], ["Ga", 0.6667, 0.3333, 0.2265], ["Ga", 0.8333, 0.6667, 0.2265], ["Ga", 0.8333, 0.1667, 0.2265], ["N", 0.1667, 0.6667, 0.2405], ["N", 0.3333, 1.0, 0.2405], ["N", 0.1667, 0.1667, 0.2405], ["N", 0.3333, 0.5, 0.2405], ["N", 0.5, 0.8333, 0.2405], ["N", 0.5, 0.3333, 0.2405], ["N", 0.6667, 0.6667, 0.2405], ["N", 0.8333, 1.0, 0.2405], ["N", 0.6667, 0.1667, 0.2405], ["N", 0.8333, 0.5, 0.2405], ["N", 0.0, 0.8333, 0.2405], ["N", 1.0, 0.3333, 0.2405], ["H", 0.3333, 1.0, 0.2627], ["H", 0.1667, 0.1667, 0.2627], ["H", 0.3333, 0.5, 0.2627], ["H", 0.5, 0.8333, 0.2627], ["H", 0.6667, 0.6667, 0.2627], ["H", 0.6667, 0.1667, 0.2627], ["H", 0.8333, 0.5, 0.2627], ["H", 0.0, 0.8333, 0.2627], ["H", 1.0, 0.3333, 0.2627], ["O", 0.0092, 0.5134, 0.9634], ["O", 0.8217, 0.1643, 0.6509], ["Be", 0.1574, 0.6615, 0.6626], ["O", 0.1847, 0.3143, 0.7996], ["Be", 0.0923, 0.8601, 0.8374], ["Be", 0.7264, 0.2695, 0.9443], ["O", 0.1844, 0.8621, 0.8106], ["O", 0.9499, 0.0318, 0.8819], ["O", 0.9478, 0.271, 0.8513], ["O", 0.5372, 0.9948, 0.6534], ["Ta", 0.5841, 0.742, 0.8196], ["Ta", 0.5904, 0.1053, 0.8838], ["O", 0.6977, 0.6043, 0.8135], ["Be", 0.4212, 0.5539, 0.9431], ["Ta", 0.6535, 0.6335, 0.6737], ["O", 0.2353, 0.1158, 0.908], ["Be", 0.4252, 0.9156, 0.8021], ["Ta", 0.4995, 0.8258, 0.9383], ["O", 0.9376, 0.0744, 0.8144], ["Be", 0.1698, 0.3668, 0.9291], ["O", 0.733, 0.8536, 0.7939], ["Ta", 0.2399, 0.4809, 0.6841], ["Ta", 0.7273, 0.0048, 0.6734], ["O", 0.5415, 0.6807, 0.9207], ["Ta", 0.864, 0.0618, 0.8518], ["Ta", 0.9231, 0.981, 0.7776], ["O", 0.9987, 0.1734, 0.7539], ["O", 0.4218, 0.159, 0.6458], ["O", 0.8977, 0.8553, 0.921], ["Be", 0.9931, 0.5102, 0.786], ["Be", 0.9975, 0.1861, 0.7183], ["O", 0.063, 0.0329, 0.9614], ["O", 0.8025, 0.9142, 0.7448], ["O", 0.2859, 0.6337, 0.6529], ["O", 0.9177, 0.5864, 0.7939], ["O", 0.2892, 0.7065, 0.9133], ["O", 0.0772, 0.4534, 0.8022], ["Ta", 0.1168, 0.6474, 0.9328], ["Be", 0.2561, 0.2162, 0.7958], ["O", 0.1603, 0.7918, 0.9593], ["O", 0.3664, 0.9022, 0.7078], ["O", 0.0127, 0.5269, 0.6493], ["Be", 0.9315, 0.6797, 0.7659], ["O", 0.6011, 0.5952, 0.7481], ["Ta", 0.1257, 0.3777, 0.7643], ["O", 0.357, 0.8598, 0.771], ["O", 0.1552, 0.5917, 0.698], ["O", 0.4889, 0.8378, 0.8184], ["O", 0.0079, 0.7107, 0.6915], ["O", 0.0076, 0.9273, 0.7138], ["O", 0.1635, 0.975, 0.8598], ["O", 0.7459, 0.8565, 0.8487], ["O", 0.9752, 0.6459, 0.9092], ["O", 0.7211, 0.3715, 0.6524], ["O", 0.3902, 0.3085, 0.7757], ["Ta", 0.0546, 0.0543, 0.9208], ["Ta", 0.1818, 0.9108, 0.7725], ["Be", 0.681, 0.5151, 0.732], ["O", 0.6289, 0.9992, 0.7061], ["Ta", 0.5594, 0.4772, 0.7852], ["O", 0.6414, 0.329, 0.9609], ["Ta", 0.516, 0.1974, 0.7699], ["O", 0.1732, 0.2497, 0.8566], ["Be", 0.8724, 0.4375, 0.6636], ["O", 0.1849, 0.8198, 0.6522], ["O", 0.5862, 0.324, 0.8059], ["O", 0.5043, 0.5365, 0.6484], ["O", 0.717, 0.7795, 0.7029], ["O", 0.8918, 0.0653, 0.6976], ["Be", 0.8543, 0.6436, 0.816], ["O", 0.0189, 0.9726, 0.6512], ["O", 0.2113, 0.5186, 0.864], ["Ta", 0.52, 0.5419, 0.8893], ["O", 0.691, 0.2353, 0.9115], ["O", 0.0125, 0.4657, 0.7533], ["O", 0.6004, 0.0967, 0.7549], ["O", 0.3772, 0.6554, 0.9624], ["Be", 0.4405, 0.5912, 0.7357], ["O", 0.4695, 0.146, 0.8622], ["Ta", 0.8208, 0.6663, 0.9197], ["O", 0.3228, 0.4712, 0.9144], ["Ta", 0.2824, 0.1658, 0.8649], ["O", 0.5671, 0.2169, 0.6985], ["O", 0.6605, 0.877, 0.9604], ["O", 0.4616, 0.9454, 0.9612], ["Ta", 0.4826, 0.9135, 0.7376], ["O", 0.8509, 0.424, 0.6977], ["O", 0.5168, 0.7616, 0.7402], ["Be", 0.8652, 0.9211, 0.7137], ["O", 0.6504, 0.4913, 0.6974], ["O", 0.1403, 0.3665, 0.9632], ["O", 0.2621, 0.0496, 0.6902], ["O", 0.4792, 0.4677, 0.9618], ["O", 0.193, 0.3524, 0.6538], ["O", 0.4375, 0.3591, 0.877], ["Ta", 0.4389, 0.0668, 0.6786], ["O", 0.6991, 0.0792, 0.8572], ["Be", 0.5857, 0.4267, 0.9486], ["Ta", 0.9899, 0.58, 0.719], ["O", 0.6781, 0.8376, 0.6515], ["O", 0.3401, 0.069, 0.7535], ["O", 0.3308, 0.1928, 0.8243], ["O", 0.4641, 0.5704, 0.7991], ["O", 0.6232, 0.3807, 0.7528], ["O", 0.804, 0.6716, 0.6505], ["O", 0.0914, 0.4621, 0.9193], ["O", 0.0546, 0.2171, 0.9204], ["O", 0.8421, 0.2484, 0.9599], ["Be", 0.813, 0.7615, 0.8559], ["O", 0.6332, 0.4914, 0.9184], ["O", 0.1372, 0.0634, 0.782], ["O", 0.8053, 0.6363, 0.9602], ["O", 0.5056, 0.6316, 0.8567], ["O", 0.96, 0.8281, 0.7765], ["O", 0.4149, 0.5491, 0.7015], ["Be", 0.6659, 0.7668, 0.7375], ["O", 0.8427, 0.5971, 0.739], ["O", 0.2989, 0.5052, 0.7531], ["O", 0.474, 0.074, 0.8054], ["O", 0.5252, 0.9399, 0.9037], ["O", 0.9332, 0.7577, 0.8396], ["O", 0.7324, 0.6562, 0.8807], ["Be", 0.4749, 0.1898, 0.8256], ["Ta", 0.0872, 0.9053, 0.6802], ["Be", 0.6794, 0.3655, 0.6867], ["O", 0.0944, 0.7407, 0.7502], ["Be", 0.0035, 0.3711, 0.9513], ["O", 0.1158, 0.3397, 0.7132], ["Ta", 0.1275, 0.3766, 0.8375], ["Be", 0.2375, 0.5457, 0.8983]]}, "structure_after_r2scan": {"lattice_angstrom": [[9.567, 5.524, 0.0], [-9.567, 5.524, 0.0], [0.0, 0.0, 45.857]], "sites_fractional": [["Ga", 0.0026, 0.5025, 0.6096], ["Ga", 0.1703, 0.8305, 0.6116], ["Ga", 0.0037, 0.9968, 0.6116], ["Ga", 0.1704, 0.3337, 0.6135], ["Ga", 0.3306, 0.6607, 0.6132], ["Ga", 0.3423, 0.1653, 0.611], ["Ga", 0.5003, 0.502, 0.6091], ["Ga", 0.6681, 0.832, 0.61], ["Ga", 0.5032, 0.9992, 0.6126], ["Ga", 0.6685, 0.335, 0.6136], ["Ga", 0.833, 0.6656, 0.6105], ["Ga", 0.8343, 0.1682, 0.6106], ["N", 0.1703, 0.6665, 0.5967], ["N", 0.3357, 0.9952, 0.5971], ["N", 0.1721, 0.1668, 0.5994], ["N", 0.3316, 0.4982, 0.5972], ["N", 0.4984, 0.8293, 0.5987], ["N", 0.5048, 0.3368, 0.5977], ["N", 0.669, 0.6683, 0.5962], ["N", 0.8377, 0.0009, 0.598], ["N", 0.6666, 0.1679, 0.598], ["N", 0.8336, 0.5001, 0.5971], ["N", 0.0026, 0.8303, 0.5976], ["N", 0.0034, 0.3328, 0.5983], ["Ga", 0.1677, 0.6673, 0.555], ["Ga", 0.3336, 0.9987, 0.5552], ["Ga", 0.1678, 0.1673, 0.556], ["Ga", 0.3324, 0.5001, 0.5552], ["Ga", 0.4987, 0.8324, 0.5558], ["Ga", 0.5014, 0.3339, 0.5553], ["Ga", 0.6673, 0.667, 0.5544], ["Ga", 0.8342, 0.0002, 0.5552], ["Ga", 0.666, 0.1671, 0.5556], ["Ga", 0.8328, 0.4998, 0.5551], ["Ga", 0.0006, 0.8326, 0.5553], ["Ga", 0.001, 0.3334, 0.5555], ["N", 0.0, 0.5, 0.5413], ["N", 0.1667, 0.8333, 0.5413], ["N", 0.0, 0.0, 0.5413], ["N", 0.1667, 0.3333, 0.5413], ["N", 0.3333, 0.6667, 0.5413], ["N", 0.3333, 0.1667, 0.5413], ["N", 0.5, 0.5, 0.5413], ["N", 0.6667, 0.8333, 0.5413], ["N", 0.5, 0.0, 0.5413], ["N", 0.6667, 0.3333, 0.5413], ["N", 0.8333, 0.6667, 0.5413], ["N", 0.8333, 0.1667, 0.5413], ["Ga", 0.0, 0.5, 0.4986], ["Ga", 0.1667, 0.8333, 0.4986], ["Ga", 0.0, 0.0, 0.4986], ["Ga", 0.1667, 0.3333, 0.4986], ["Ga", 0.3333, 0.6667, 0.4986], ["Ga", 0.3333, 0.1667, 0.4986], ["Ga", 0.5, 0.5, 0.4986], ["Ga", 0.6667, 0.8333, 0.4986], ["Ga", 0.5, 0.0, 0.4986], ["Ga", 0.6667, 0.3333, 0.4986], ["Ga", 0.8333, 0.6667, 0.4986], ["Ga", 0.8333, 0.1667, 0.4986], ["N", 0.1667, 0.6667, 0.4846], ["N", 0.3333, 1.0, 0.4846], ["N", 0.1667, 0.1667, 0.4846], ["N", 0.3333, 0.5, 0.4846], ["N", 0.5, 0.8333, 0.4846], ["N", 0.5, 0.3333, 0.4846], ["N", 0.6667, 0.6667, 0.4846], ["N", 0.8333, 1.0, 0.4846], ["N", 0.6667, 0.1667, 0.4846], ["N", 0.8333, 0.5, 0.4846], ["N", 0.0, 0.8333, 0.4846], ["N", 1.0, 0.3333, 0.4846], ["Ga", 0.1667, 0.6667, 0.4419], ["Ga", 0.3333, 1.0, 0.4419], ["Ga", 0.1667, 0.1667, 0.4419], ["Ga", 0.3333, 0.5, 0.4419], ["Ga", 0.5, 0.8333, 0.4419], ["Ga", 0.5, 0.3333, 0.4419], ["Ga", 0.6667, 0.6667, 0.4419], ["Ga", 0.8333, 1.0, 0.4419], ["Ga", 0.6667, 0.1667, 0.4419], ["Ga", 0.8333, 0.5, 0.4419], ["Ga", 0.0, 0.8333, 0.4419], ["Ga", 1.0, 0.3333, 0.4419], ["N", 0.0, 0.5, 0.428], ["N", 0.1667, 0.8333, 0.428], ["N", 0.0, 0.0, 0.428], ["N", 0.1667, 0.3333, 0.428], ["N", 0.3333, 0.6667, 0.428], ["N", 0.3333, 0.1667, 0.428], ["N", 0.5, 0.5, 0.428], ["N", 0.6667, 0.8333, 0.428], ["N", 0.5, 0.0, 0.428], ["N", 0.6667, 0.3333, 0.428], ["N", 0.8333, 0.6667, 0.428], ["N", 0.8333, 0.1667, 0.428], ["Ga", 0.0, 0.5, 0.3853], ["Ga", 0.1667, 0.8333, 0.3853], ["Ga", 0.0, 0.0, 0.3853], ["Ga", 0.1667, 0.3333, 0.3853], ["Ga", 0.3333, 0.6667, 0.3853], ["Ga", 0.3333, 0.1667, 0.3853], ["Ga", 0.5, 0.5, 0.3853], ["Ga", 0.6667, 0.8333, 0.3853], ["Ga", 0.5, 0.0, 0.3853], ["Ga", 0.6667, 0.3333, 0.3853], ["Ga", 0.8333, 0.6667, 0.3853], ["Ga", 0.8333, 0.1667, 0.3853], ["N", 0.1667, 0.6667, 0.3713], ["N", 0.3333, 1.0, 0.3713], ["N", 0.1667, 0.1667, 0.3713], ["N", 0.3333, 0.5, 0.3713], ["N", 0.5, 0.8333, 0.3713], ["N", 0.5, 0.3333, 0.3713], ["N", 0.6667, 0.6667, 0.3713], ["N", 0.8333, 1.0, 0.3713], ["N", 0.6667, 0.1667, 0.3713], ["N", 0.8333, 0.5, 0.3713], ["N", 0.0, 0.8333, 0.3713], ["N", 1.0, 0.3333, 0.3713], ["H", 0.3333, 1.0, 0.3491], ["H", 0.1667, 0.1667, 0.3491], ["H", 0.3333, 0.5, 0.3491], ["H", 0.5, 0.8333, 0.3491], ["H", 0.6667, 0.6667, 0.3491], ["H", 0.6667, 0.1667, 0.3491], ["H", 0.8333, 0.5, 0.3491], ["H", 0.0, 0.8333, 0.3491], ["H", 1.0, 0.3333, 0.3491], ["Ga", 0.9994, 0.5034, 0.0034], ["Ga", 0.1631, 0.8292, 0.9981], ["Ga", 0.0034, 0.0033, 0.9986], ["Ga", 0.1623, 0.3374, 0.0007], ["Ga", 0.3357, 0.6644, 0.0015], ["Ga", 0.3309, 0.1686, 0.0066], ["Ga", 0.4952, 0.4999, 0.0011], ["Ga", 0.6669, 0.8406, 0.9991], ["Ga", 0.4942, 0.9938, 0.9996], ["Ga", 0.6643, 0.3324, 0.0007], ["Ga", 0.8287, 0.6651, 0.9995], ["Ga", 0.8324, 0.1762, 0.9976], ["N", 0.1707, 0.6697, 0.0147], ["N", 0.328, 0.9986, 0.0131], ["N", 0.1659, 0.1712, 0.0146], ["N", 0.3308, 0.4977, 0.0156], ["N", 0.4996, 0.8333, 0.0153], ["N", 0.4993, 0.3343, 0.0151], ["N", 0.6642, 0.6706, 0.0131], ["N", 0.8374, 0.0081, 0.0118], ["N", 0.6605, 0.1627, 0.0132], ["N", 0.8291, 0.5, 0.0147], ["N", 0.9981, 0.8325, 0.0127], ["N", 0.9953, 0.3341, 0.0156], ["Ga", 0.1679, 0.6674, 0.0569], ["Ga", 0.3327, 0.9979, 0.0567], ["Ga", 0.1649, 0.1675, 0.0573], ["Ga", 0.3328, 0.4996, 0.0572], ["Ga", 0.5004, 0.8331, 0.0569], ["Ga", 0.5014, 0.3348, 0.0576], ["Ga", 0.6667, 0.6681, 0.056], ["Ga", 0.8339, 0.0018, 0.0553], ["Ga", 0.6664, 0.1657, 0.056], ["Ga", 0.8327, 0.5003, 0.0569], ["Ga", 0.9997, 0.833, 0.0557], ["Ga", 0.9988, 0.3326, 0.0571], ["N", 0.0, 0.5, 0.0706], ["N", 0.1667, 0.8333, 0.0706], ["N", 0.0, 0.0, 0.0706], ["N", 0.1667, 0.3333, 0.0706], ["N", 0.3333, 0.6667, 0.0706], ["N", 0.3333, 0.1667, 0.0706], ["N", 0.5, 0.5, 0.0706], ["N", 0.6667, 0.8333, 0.0706], ["N", 0.5, 0.0, 0.0706], ["N", 0.6667, 0.3333, 0.0706], ["N", 0.8333, 0.6667, 0.0706], ["N", 0.8333, 0.1667, 0.0706], ["Ga", 0.0, 0.5, 0.1133], ["Ga", 0.1667, 0.8333, 0.1133], ["Ga", 0.0, 0.0, 0.1133], ["Ga", 0.1667, 0.3333, 0.1133], ["Ga", 0.3333, 0.6667, 0.1133], ["Ga", 0.3333, 0.1667, 0.1133], ["Ga", 0.5, 0.5, 0.1133], ["Ga", 0.6667, 0.8333, 0.1133], ["Ga", 0.5, 0.0, 0.1133], ["Ga", 0.6667, 0.3333, 0.1133], ["Ga", 0.8333, 0.6667, 0.1133], ["Ga", 0.8333, 0.1667, 0.1133], ["N", 0.1667, 0.6667, 0.1272], ["N", 0.3333, 1.0, 0.1272], ["N", 0.1667, 0.1667, 0.1272], ["N", 0.3333, 0.5, 0.1272], ["N", 0.5, 0.8333, 0.1272], ["N", 0.5, 0.3333, 0.1272], ["N", 0.6667, 0.6667, 0.1272], ["N", 0.8333, 1.0, 0.1272], ["N", 0.6667, 0.1667, 0.1272], ["N", 0.8333, 0.5, 0.1272], ["N", 0.0, 0.8333, 0.1272], ["N", 1.0, 0.3333, 0.1272], ["Ga", 0.1667, 0.6667, 0.1699], ["Ga", 0.3333, 1.0, 0.1699], ["Ga", 0.1667, 0.1667, 0.1699], ["Ga", 0.3333, 0.5, 0.1699], ["Ga", 0.5, 0.8333, 0.1699], ["Ga", 0.5, 0.3333, 0.1699], ["Ga", 0.6667, 0.6667, 0.1699], ["Ga", 0.8333, 1.0, 0.1699], ["Ga", 0.6667, 0.1667, 0.1699], ["Ga", 0.8333, 0.5, 0.1699], ["Ga", 0.0, 0.8333, 0.1699], ["Ga", 1.0, 0.3333, 0.1699], ["N", 0.0, 0.5, 0.1839], ["N", 0.1667, 0.8333, 0.1839], ["N", 0.0, 0.0, 0.1839], ["N", 0.1667, 0.3333, 0.1839], ["N", 0.3333, 0.6667, 0.1839], ["N", 0.3333, 0.1667, 0.1839], ["N", 0.5, 0.5, 0.1839], ["N", 0.6667, 0.8333, 0.1839], ["N", 0.5, 0.0, 0.1839], ["N", 0.6667, 0.3333, 0.1839], ["N", 0.8333, 0.6667, 0.1839], ["N", 0.8333, 0.1667, 0.1839], ["Ga", 0.0, 0.5, 0.2265], ["Ga", 0.1667, 0.8333, 0.2265], ["Ga", 0.0, 0.0, 0.2265], ["Ga", 0.1667, 0.3333, 0.2265], ["Ga", 0.3333, 0.6667, 0.2265], ["Ga", 0.3333, 0.1667, 0.2265], ["Ga", 0.5, 0.5, 0.2265], ["Ga", 0.6667, 0.8333, 0.2265], ["Ga", 0.5, 0.0, 0.2265], ["Ga", 0.6667, 0.3333, 0.2265], ["Ga", 0.8333, 0.6667, 0.2265], ["Ga", 0.8333, 0.1667, 0.2265], ["N", 0.1667, 0.6667, 0.2405], ["N", 0.3333, 1.0, 0.2405], ["N", 0.1667, 0.1667, 0.2405], ["N", 0.3333, 0.5, 0.2405], ["N", 0.5, 0.8333, 0.2405], ["N", 0.5, 0.3333, 0.2405], ["N", 0.6667, 0.6667, 0.2405], ["N", 0.8333, 1.0, 0.2405], ["N", 0.6667, 0.1667, 0.2405], ["N", 0.8333, 0.5, 0.2405], ["N", 0.0, 0.8333, 0.2405], ["N", 1.0, 0.3333, 0.2405], ["H", 0.3333, 1.0, 0.2627], ["H", 0.1667, 0.1667, 0.2627], ["H", 0.3333, 0.5, 0.2627], ["H", 0.5, 0.8333, 0.2627], ["H", 0.6667, 0.6667, 0.2627], ["H", 0.6667, 0.1667, 0.2627], ["H", 0.8333, 0.5, 0.2627], ["H", 0.0, 0.8333, 0.2627], ["H", 1.0, 0.3333, 0.2627], ["O", 0.0068, 0.5116, 0.9635], ["O", 0.8185, 0.1595, 0.6508], ["Be", 0.1542, 0.6587, 0.6626], ["O", 0.1802, 0.3113, 0.7994], ["Be", 0.0892, 0.8577, 0.838], ["Be", 0.7225, 0.2668, 0.9442], ["O", 0.1802, 0.8603, 0.8112], ["O", 0.951, 0.03, 0.8812], ["O", 0.9453, 0.2666, 0.8506], ["O", 0.5338, 0.9932, 0.6531], ["Ta", 0.5806, 0.7407, 0.8195], ["Ta", 0.5873, 0.1033, 0.8838], ["O", 0.6953, 0.6048, 0.8132], ["Be", 0.416, 0.5507, 0.9428], ["Ta", 0.6516, 0.6342, 0.6735], ["O", 0.2348, 0.1169, 0.9081], ["Be", 0.421, 0.913, 0.8021], ["Ta", 0.4944, 0.8227, 0.938], ["O", 0.938, 0.0684, 0.8149], ["Be", 0.1646, 0.362, 0.9289], ["O", 0.7281, 0.8552, 0.794], ["Ta", 0.2352, 0.4782, 0.684], ["Ta", 0.7216, 0.0014, 0.6736], ["O", 0.5357, 0.6772, 0.9208], ["Ta", 0.8608, 0.0582, 0.8517], ["Ta", 0.9205, 0.9793, 0.7774], ["O", 0.9941, 0.1702, 0.754], ["O", 0.417, 0.1561, 0.646], ["O", 0.8968, 0.853, 0.9204], ["Be", 0.9888, 0.508, 0.786], ["Be", 0.993, 0.1845, 0.7187], ["O", 0.0622, 0.0309, 0.9611], ["O", 0.798, 0.9088, 0.745], ["O", 0.282, 0.6311, 0.6527], ["O", 0.9132, 0.5843, 0.7938], ["O", 0.285, 0.7024, 0.9131], ["O", 0.0741, 0.4523, 0.8021], ["Ta", 0.1127, 0.6441, 0.9326], ["Be", 0.2529, 0.2143, 0.7955], ["O", 0.1569, 0.7895, 0.9589], ["O", 0.3595, 0.8983, 0.7076], ["O", 0.0083, 0.5255, 0.6493], ["Be", 0.9283, 0.6784, 0.7658], ["O", 0.5963, 0.5944, 0.7476], ["Ta", 0.1218, 0.3764, 0.7641], ["O", 0.3513, 0.8571, 0.7712], ["O", 0.1494, 0.5884, 0.6974], ["O", 0.483, 0.8341, 0.8184], ["O", 0.0057, 0.7102, 0.6918], ["O", 0.0021, 0.9267, 0.7132], ["O", 0.1614, 0.9721, 0.8604], ["O", 0.7417, 0.8528, 0.8487], ["O", 0.9707, 0.6412, 0.9089], ["O", 0.7173, 0.3703, 0.6524], ["O", 0.3868, 0.3072, 0.7757], ["Ta", 0.0531, 0.0527, 0.9204], ["Ta", 0.1788, 0.9086, 0.7731], ["Be", 0.6768, 0.5153, 0.7319], ["O", 0.6205, 0.9972, 0.7058], ["Ta", 0.5569, 0.4758, 0.7852], ["O", 0.6373, 0.3262, 0.9607], ["Ta", 0.5122, 0.1961, 0.7698], ["O", 0.1743, 0.2505, 0.8562], ["Be", 0.8682, 0.4374, 0.6638], ["O", 0.1817, 0.8178, 0.6522], ["O", 0.5817, 0.323, 0.806], ["O", 0.5038, 0.5367, 0.6483], ["O", 0.7105, 0.7826, 0.7023], ["O", 0.8859, 0.0655, 0.6983], ["Be", 0.852, 0.644, 0.8159], ["O", 0.0172, 0.9725, 0.6509], ["O", 0.207, 0.5164, 0.8641], ["Ta", 0.5165, 0.5395, 0.8891], ["O", 0.6889, 0.2332, 0.9114], ["O", 0.0068, 0.4638, 0.7534], ["O", 0.5968, 0.0959, 0.7547], ["O", 0.3715, 0.6521, 0.9622], ["Be", 0.4351, 0.5907, 0.7356], ["O", 0.4675, 0.1449, 0.862], ["Ta", 0.8176, 0.6636, 0.9195], ["O", 0.3171, 0.4662, 0.9145], ["Ta", 0.2805, 0.1638, 0.8646], ["O", 0.5619, 0.2167, 0.6985], ["O", 0.6568, 0.8744, 0.96], ["O", 0.4584, 0.9432, 0.9612], ["Ta", 0.4765, 0.9125, 0.7375], ["O", 0.8458, 0.4231, 0.6978], ["O", 0.5115, 0.7609, 0.74], ["Be", 0.8603, 0.9209, 0.7136], ["O", 0.6473, 0.4915, 0.6973], ["O", 0.1354, 0.362, 0.9631], ["O", 0.2584, 0.0484, 0.6901], ["O", 0.4746, 0.4649, 0.9617], ["O", 0.1894, 0.3504, 0.6537], ["O", 0.4369, 0.3585, 0.8763], ["Ta", 0.4352, 0.0651, 0.6787], ["O", 0.6958, 0.0763, 0.8575], ["Be", 0.581, 0.4234, 0.9484], ["Ta", 0.9857, 0.5785, 0.7193], ["O", 0.6756, 0.8367, 0.651], ["O", 0.3375, 0.0662, 0.7533], ["O", 0.3261, 0.1875, 0.824], ["O", 0.4611, 0.5695, 0.7987], ["O", 0.6207, 0.3809, 0.7528], ["O", 0.8023, 0.6716, 0.6506], ["O", 0.086, 0.4579, 0.9192], ["O", 0.049, 0.2133, 0.9201], ["O", 0.8392, 0.2471, 0.9598], ["Be", 0.8099, 0.76, 0.8561], ["O", 0.6298, 0.4885, 0.9185], ["O", 0.1346, 0.0622, 0.7811], ["O", 0.8029, 0.6349, 0.9602], ["O", 0.5022, 0.6284, 0.8565], ["O", 0.9558, 0.8257, 0.7768], ["O", 0.4101, 0.5488, 0.7014], ["Be", 0.6599, 0.7658, 0.7372], ["O", 0.8386, 0.5978, 0.7388], ["O", 0.2945, 0.5052, 0.7531], ["O", 0.4711, 0.0722, 0.8052], ["O", 0.5195, 0.9366, 0.9036], ["O", 0.9299, 0.7565, 0.8397], ["O", 0.7289, 0.6532, 0.8807], ["Be", 0.4717, 0.187, 0.8256], ["Ta", 0.0838, 0.9043, 0.68], ["Be", 0.6746, 0.3646, 0.6867], ["O", 0.09, 0.7389, 0.7502], ["Be", 0.9999, 0.3698, 0.9514], ["O", 0.1113, 0.3377, 0.7137], ["Ta", 0.1251, 0.3754, 0.8373], ["Be", 0.2322, 0.5409, 0.8981]]}, "definitions": "The barrier for holes is the channel's valence edge less the insulator's, and that for electrons is the insulator's conduction edge less the channel's. By our own rule, the glass's valence edge passes over one filled level for every 20 anions, which in oxides usually puts it 0.2 to 0.7 eV under the highest, and with nitrogen can put it further. Its conduction edge passes over up to as many empty levels that are spread over fewer than ten atoms.", "run_times": ["r²SCAN and HSE06 on the channel's crystal (4 atoms): 11 s on 16 vCPUs (Intel Xeon).", "melt, quench and vibrations of the glass with PET-MAD, 6 runs (110 atoms): 1,181 to 3,179 s each on 4 vCPUs (AMD EPYC, Intel Xeon).", "r²SCAN relaxation of the glass in the DFT code, 6 runs (110 atoms): 138 to 606 s each on 16 vCPUs (AMD EPYC, Intel Xeon).", "levels of the glass in the DFT code, once with HSE06 and twice with dielectric-dependent PBE0, 6 runs (110 atoms): 315 to 373 s each on 16 vCPUs (AMD EPYC, Intel Xeon).", "melt and quench of the insulator on the channel with PET-MAD, 10 runs (298 atoms): 707 to 2,955 s each on 16 vCPUs (AMD EPYC, Intel Xeon).", "r²SCAN relaxation of the stack in the DFT code, 10 runs (388 atoms): 319 to 701 s each on 16 vCPUs (AMD EPYC, Intel Xeon)."]}